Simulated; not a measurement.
{"formula": "Sc3Ni2Zn9", "space_group": "Immm", "property": "electric field gradients and quadrupole couplings", "method": {"name": "r²SCAN", "program": "our DFT code", "known_error": "In our tests on 74 crystals, 83 quadrupole couplings of various elements lay typically 10% from the measured ones, and within 25% four times in five, though small ones can be far off."}, "notes": ["The gradients are for atoms at rest. Vzz is the tensor's principal value of largest size. A coupling is the size of eQVzz/h, for the isotope's tabulated quadrupole moment Q (Stone, IAEA, INDC(NDS)-0833, 2021). A site's number counts its element's sites in the structure's order.", "The gradient at Ni is less sure than the known error says. In our repeats of gradients over 0.3 × 10²¹ V/m² that passed our other checks, our DFT code's and VASP's sizes differed by over a quarter at 17 of 48 sites of Ni and 12 of 44 of Ir, against 4% of all others."], "caution": "Some of these results are doubtful; see the notes after them.", "structure": {"cell": {"a": 4.198, "b": 9.111, "c": 11.178}, "sites": [["Sc", "2a", 0, 0, 0], ["Sc", "4i", 0, 0, 0.2977], ["Ni", "4h", 0, 0.153, 0.5], ["Zn", "2d", 0.5, 0, 0.5], ["Zn", "8l", 0, 0.2774, 0.1313], ["Zn", "8l", 0, 0.3644, 0.3582]], "relaxed_in": "r²SCAN", "starting_structure": "a calculated one from the Alexandria database"}, "values": {"sites": {"Sc1": {"Vzz_1e21_V_per_m2": -3.57, "asymmetry": 0.5, "Vzz_axis": "along c", "isotope": "45Sc", "quadrupole_coupling_size_MHz": 19.0, "highest_NQR_line_MHz": 3.96}, "Sc2": {"Vzz_1e21_V_per_m2": -3.67, "asymmetry": 0.07, "Vzz_axis": "along c", "isotope": "45Sc", "quadrupole_coupling_size_MHz": 19.5, "highest_NQR_line_MHz": 4.18}, "Ni": {"Vzz_1e21_V_per_m2": 1.66, "asymmetry": 0.11, "isotope": "61Ni", "quadrupole_coupling_size_MHz": 6.49, "highest_NQR_line_MHz": 3.25}, "Zn1": {"Vzz_1e21_V_per_m2": -4.83, "asymmetry": 0.7, "isotope": "67Zn", "quadrupole_coupling_size_MHz": 14.3, "highest_NQR_line_MHz": 3.96}, "Zn2": {"Vzz_1e21_V_per_m2": 4.84, "asymmetry": 0.37, "isotope": "67Zn", "quadrupole_coupling_size_MHz": 14.3, "highest_NQR_line_MHz": 4.17}, "Zn3": {"Vzz_1e21_V_per_m2": 4.99, "asymmetry": 0.03, "isotope": "67Zn", "quadrupole_coupling_size_MHz": 14.7, "highest_NQR_line_MHz": 4.42}}}, "ground_state": {"method": "r²SCAN", "program": "our DFT code", "energy_above_hull_meV_per_atom": 34, "magnetic_order": "none"}, "notes_on_the_results": {"notes": ["At Ni, Zn1, Zn2 and Zn3, a coarser mesh of k-points may change the gradient by up to a quarter, or by 0.04 × 10²¹ V/m² where it is small."]}, "run_times": {"this_property": ["Our DFT code, r²SCAN single point with electric field gradients, 2 runs (14 atoms): 17 s (432 k-points) and 29 s (864 k-points) on 16 vCPUs (AMD EPYC)."]}}